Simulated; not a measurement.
{"guest": "Hf", "face": "NiSi₂(111)", "about": "Hf in place of Ni, from the face inwards. That bears on whether it gathers at the face of a growing film of NiSi2, or is buried in it. The face was cut from the crystal with a = 5.44 Å, with Si outermost.", "method": "Plane-wave PAW DFT in VASP 6.6.1, with its usual datasets at 450 eV. rev-vdW-DF2 made the structures, from the proposals of the learned potential PET-MAD. RPBE, BEEF-vdW and r²SCAN+rVV10 are single points on those, with all lengths scaled to each one's own lattice. The face is an ideal one, in a small cell with no other defect, and energies are electronic unless they say otherwise. The slab is Ni16Si32, 10.9 Å thick with its lowest 16 atoms held, in a cell of 0.51 nm² by 24.5 Å. Its k-mesh is 3×3 for structures and 5×5 for energies, which are extrapolated from a Gaussian smearing of 0.2 eV, and have a dipole correction. The slab's runs have no spin, and each state was tested for a magnet from one start in rev-vdW-DF2. Against rev-vdW-DF2's, lengths are +0.8% in RPBE, +0.3% in BEEF-vdW, -1.0% in r²SCAN+rVV10. The guest is counted from solid Hf, and the atom that it replaces from ferromagnetic solid Ni, which needn't be in equilibrium with this compound.", "search": "One Ni atom was replaced in each of 2 of its planes. At each site, PET-MAD relaxed 32 starts up to 1.5 Å off the site, and DFT the lowest one or two that stayed within 2.4 Å of it and left the other atoms on theirs. Any structure in which whole planes of the film had slid was set aside, even if lower, since these values are for the unfaulted film. The guest may be lower between the atoms, on top of the face, or where a neighbour has filled the site, none of which is sought here, and nor is any barrier.", "known_errors": ["Our check against measurements, mostly quoted ones, had only lone atoms in pure metals, with no halogen and only two on a lattice site. It added the interstitials' zero-point energies. For the deepest H's energy against the enthalpy of solution in the bulk, in 14 cases (H), rev-vdW-DF2 was off by a mean 0.11 eV (24% of their mean size), and by 21% in the changes between them, which met our mark. The first figure is 42% in RPBE, 52% in BEEF-vdW and 23% in r²SCAN+rVV10. For the face's state against the deepest, beside the enthalpy of segregation, in 15 cases (C, S, Si and H), rev-vdW-DF2 was off by a mean 0.29 eV (23% of their mean size), and by 56% in the changes between them, which missed our mark. The first figure is 25% in RPBE, 25% in BEEF-vdW and 30% in r²SCAN+rVV10. Those on a lattice site were off by 0.70 eV (50%) and 0.75 eV (79%), against measurements that we had marked beforehand as weak.", "In random samples, the differences between a case's states and tops moved by a mean 0.01 eV (1% of their mean size) and at most 0.10 eV, in 174 cases, with two more k-points each way in rev-vdW-DF2. Lone atoms' formation energies then moved by a mean 0.01 eV (1% of their mean size) and at most 0.14 eV, in 171 cases. The Bader charges' grid wasn't tested.", "Our DFT code, a second code with its own datasets, differed on the energies between states and tops by a mean 0.02 eV (1% of their mean size) and at most 0.14 eV, in 122 cases, and in r²SCAN+rVV10 by a mean 0.02 eV (1% of their mean size) and at most 0.15 eV, in 122 cases. It didn't repeat the formation energies.", "On lattice sites, a larger slab moved those differences in rev-vdW-DF2 by a mean 0.11 eV (13% of their mean size) and at most 0.53 eV, in 18 cases, and the formation energies by a mean 0.09 eV (5% of their mean size) and at most 0.59 eV, in 20 cases.", "Between the atoms, a larger slab moved those differences in rev-vdW-DF2 by a mean 0.08 eV (4% of their mean size) and at most 0.37 eV, in 9 cases, and the formation energies by a mean 0.05 eV (4% of their mean size) and at most 0.20 eV, in 9 cases.", "With three times the starts, on the same potential, 1 of 119 states and 1 of 15 tops were new or over 0.05 eV lower."], "sites": [{"site_under_the_outermost_atoms_Å": 0.7, "the_guest_lies": "in the site", "formation_energy_eV": {"rev-vdW-DF2": 1.28, "RPBE": 1.29, "BEEF-vdW": 1.24, "r²SCAN+rVV10": 1.49, "range": "0.25 eV, 19% of their mean size", "signs": "agree"}, "energy_over_that_at_3.8_Å_eV": {"rev-vdW-DF2": -1.37, "RPBE": -1.27, "BEEF-vdW": -1.24, "r²SCAN+rVV10": -1.78, "range": "0.54 eV, 38% of their mean size", "signs": "agree"}, "in_rev-vdW-DF2": {"move_off_the_site_Å": 0.62, "height_over_the_clean_face's_outermost_atoms_Å": -0.1, "nearest_neighbours_Å": {"Si": [2.66, 2.66, 2.66, 2.67, 2.67, 2.67, 2.77]}, "bader_charge_e": 1.26, "largest_move_of_a_film_atom_Å": 0.61, "it_and_its_neighbours_Å": "Hf 0.00 0.00 -0.10; Si 0.36 2.61 0.31; Si -2.44 -0.99 0.31; Si 2.08 -1.61 0.31; Si 1.81 1.42 -1.45; Si -2.14 0.86 -1.45; Si 0.33 -2.28 -1.45; Si 0.00 0.00 -2.87"}}, {"site_under_the_outermost_atoms_Å": 3.8, "the_guest_lies": "in the site", "formation_energy_eV": {"rev-vdW-DF2": 2.65, "RPBE": 2.55, "BEEF-vdW": 2.48, "r²SCAN+rVV10": 3.27, "range": "0.79 eV, 29% of their mean size", "signs": "agree"}, "in_rev-vdW-DF2": {"move_off_the_site_Å": 0.49, "height_over_the_clean_face's_outermost_atoms_Å": -3.32, "nearest_neighbours_Å": {"Si": [2.54, 2.56, 2.6, 2.61, 2.64, 2.64, 2.65, 2.75]}, "bader_charge_e": 1.17, "largest_move_of_a_film_atom_Å": 0.88, "it_and_its_neighbours_Å": "Hf 0.00 0.00 -3.32; Si 2.34 -0.93 -2.99; Si -2.09 -1.45 -3.03; Si -0.33 2.48 -2.61; Si -0.14 0.61 -0.79; Si -1.82 1.40 -4.62; Si 2.06 0.97 -4.67; Si -0.28 -2.31 -4.60; Si -0.01 0.05 -6.07"}}], "doubts": ["Some of these results are doubtful; see the notes after them."], "notes_on_the_results": {"doubts": ["The state at 3.8 Å has a whole plane of the film shifted sideways by 0.4 Å, so its energy may depend on the slab's size.", "The state at 3.8 Å isn't the lowest that was found. A structure with one of the film's atoms moved by over 1.5 Å lies 0.08 eV lower, in rev-vdW-DF2 on the structures' mesh, and such structures weren't sought for themselves."]}, "run_times": ["rev-vdW-DF2 single points on a crystal at several volumes in VASP, 3 runs (1 to 3 atoms): 280 to 471 s each on 16 vCPUs (AMD EPYC, Intel Xeon).", "RPBE single points on a crystal at several volumes in VASP, 3 runs (1 to 3 atoms): 37 to 51 s each on 16 vCPUs (AMD EPYC).", "BEEF-vdW single points on a crystal at several volumes in VASP, 3 runs (1 to 3 atoms): 380 to 448 s each on 16 vCPUs (AMD EPYC).", "r²SCAN+rVV10 single points on a crystal at several volumes in VASP, 3 runs (1 to 3 atoms): 106 to 334 s each on 16 vCPUs (AMD EPYC, Intel Xeon).", "a search with the learned potential PET-MAD, 3 runs (48 atoms): 31 to 69 s each on 16 vCPUs (AMD EPYC, Intel Xeon).", "rev-vdW-DF2 relaxation of a slab in VASP, with the learned potential PET-MAD choosing the steps, 7 runs (48 atoms): 310 to 460 s each on 16 vCPUs (AMD EPYC, Intel Xeon).", "rev-vdW-DF2 single point on a slab in VASP, with Bader's charges by critic2, 5 runs (48 atoms): 278 to 414 s each on 16 vCPUs (AMD EPYC, Intel Xeon).", "RPBE, BEEF-vdW and r²SCAN+rVV10 single points on a slab in VASP, 3 runs (48 atoms): 1,618 to 1,835 s each on 16 vCPUs (AMD EPYC).", "rev-vdW-DF2 test for spin in VASP, 3 runs (48 atoms): 600 to 642 s each on 16 vCPUs (AMD EPYC, Intel Xeon)."]}